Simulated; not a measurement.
{"formula": "CaFeO3", "space_group": "R-3c", "property": "band gap", "method": {"name": "HSE06, without phonons or spin–orbit coupling", "program": "dft", "known_error": "In our tests HSE06 and r²SCAN disagreed on which magnets are half-metals, as on Co₂MnSi and Co₂FeSi, and we have no test of one spin's gap against measurement."}, "notes": ["HSE06 exaggerates a metal's splitting of the spins, and can make a half-metal of one that really has no such gap, or no moments.", "The calculation keeps the crystal's symmetry, so it could miss a gap that needs orbitals or charges to order, or atoms to pair.", "The remaining notes are on the crystal's structure and ground state.", "r²SCAN+U can choose the wrong magnetic order, or give one to a crystal that really has none."], "caution": "The crystal's structure or ground state is in some doubt; see the notes after the results.", "structure": {"cell": {"a": 5.367, "c": 12.894}, "sites": [["Ca", "6a", 0, 0, 0.25], ["Fe", "6b", 0, 0, 0], ["O", "18e", 0.437, 0, 0.25]], "relaxed_in": "r²SCAN+U (U = 2.5 eV on Fe)", "starting_structure": "a calculated one from the Open Quantum Materials Database"}, "values": {"band_gap_eV": 0.0, "gap_of_one_spin_eV": 2.39, "sizes_of_the_largest_moments_within_atomic_spheres_μB": {"Fe": 3.51}}, "measured": ["Measured on CaFeO3 (Pnma): ordered moment 3.5 μB (for Fe, the larger of two Fe moments, in a spiral model, at 15 K, by neutron diffraction, on a powder)."], "ground_state": {"method": "r²SCAN+U", "program": "dft", "energy_above_hull_meV_per_atom": 9, "band_gap_eV": 0.0, "magnetic_order": "ferromagnetic"}, "notes_on_the_results": {"notes": ["The valence and conduction bands overlap, by at least 0.65 eV.", "It is a half-metal in HSE06: the minority spin has a gap of 2.39 eV, with the Fermi level about 1.1 eV above the gap's lower edge.", "In r²SCAN+U it is a half-metal too.", "The remaining notes are on the crystal's structure and ground state.", "The crystal lies 9 meV per atom above another structure of this formula, one from the Materials Project in space group Pnma.", "The Fe ions lie on a symmetry axis and, by a rough count from the net moment, may have their d level partly filled, and no run started from a Jahn–Teller distortion that alternates from ion to ion. So r²SCAN+U could have missed a gap that needs such a distortion, or an order of the orbitals or charges.", "The crystal comes out as a metal with its U, which suits insulators: a U favours moments, and an order of charges or orbitals that would open a gap can be missed."]}, "run_times": {"this_property": ["HSE06 single point with band energies, 2 runs (10 atoms, 5×5×5 k-mesh, spin-polarised): 31 s (bands at 10 k-points) and 34 s (bands at 11 k-points) on 16 vCPUs (AMD EPYC).", "PBEsol+U single point, 6 runs (10 atoms, 3×3×3 k-mesh, spin-polarised): 3 to 4 s each on 4 vCPUs (Intel Xeon), summing to 22 s.", "PBEsol+U search for the lowest filling of the orbitals (10 atoms, 3×3×3 k-mesh, spin-polarised, light settings): 2 s on 4 vCPUs (Intel Xeon).", "Together these used 19 vCPU-minutes."]}}